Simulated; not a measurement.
{"formula": "Ba2SrAg", "space_group": "Cmcm", "property": "electric field gradients and quadrupole couplings", "method": {"name": "r²SCAN", "program": "dft", "known_error": "These runs use the DFT code's usual PAW data, as the ground state did."}, "notes": ["The gradients are for atoms at rest. Vzz is the tensor's principal value of largest size. A coupling is the size of eQVzz/h, for the isotope's tabulated quadrupole moment Q (Stone, IAEA, INDC(NDS)-0833, 2021).", "The gradients are those of the magnetic state, whose order, uneven filling of the orbitals or slight distortion can give a site a gradient or an asymmetry that the structure's symmetry forbids. Where it makes a site's atoms differ, the largest is given. An NQR line leaves out the hyperfine field of that order, which would split it.", "The remaining notes are on the crystal's structure and ground state.", "r²SCAN can give a metal moments that are too large, or that the real one lacks, and can choose the wrong order."], "caution": "Some of these results are doubtful; see the notes after them.", "values": {"sites": {"Ba": {"Vzz_1e21_V_per_m2": -1.97, "asymmetry": 0.99, "isotope": "137Ba", "quadrupole_coupling_size_MHz": 11.2, "highest_NQR_line_MHz": 6.48}, "Sr": {"Vzz_1e21_V_per_m2": 3.75, "asymmetry": 0.42, "isotope": "87Sr", "quadrupole_coupling_size_MHz": 27.7, "highest_NQR_line_MHz": 4.55}, "Ag": {"Vzz_1e21_V_per_m2": -5.48, "asymmetry": 0.8}}}, "structure": {"cell": {"a": 4.533, "b": 14.773, "c": 11.418}, "sites": [["Ba", "8f", 0, 0.1386, 0.0705], ["Sr", "4c", 0, 0.4126, 0.25], ["Ag", "4c", 0, 0.7532, 0.25]], "relaxed_in": "r²SCAN", "starting_structure": "a calculated one from the Alexandria database"}, "ground_state": {"method": "r²SCAN", "program": "dft", "energy_above_hull_meV_per_atom": null, "magnetic_order": "ferromagnetic", "kind_of_order_is_decided_in_this_method": false}, "notes_on_the_results": {"notes": ["At Sr and Ag, a coarser mesh of k-points may change the gradient by up to a quarter, or by 0.04 × 10²¹ V/m² where it is small.", "Where the asymmetry is near 1, Vzz's sign and axis say little.", "The remaining notes are on the crystal's structure and ground state.", "The magnetic order is undecided, since no order with opposed spins was tried.", "We don't give the energy above the hull, which is in doubt."]}, "run_times": {"this_property": ["r²SCAN single point with electric field gradients (8 atoms, 1,080 k-points, spin-polarised): 2.6 min on 16 vCPUs (Intel Xeon).", "r²SCAN single point with electric field gradients on a coarser k-mesh as a check (8 atoms, 576 k-points, spin-polarised): 2.1 min on 16 vCPUs (Intel Xeon).", "Together these used 75 vCPU-minutes."]}}